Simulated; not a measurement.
{"formula": "BaV2O5(SeO3)", "space_group": "Pnma", "property": "relaxed structure and ground state", "method": {"name": "r²SCAN", "program": "dft", "in_general": "The crystal is relaxed with density functional theory in a plane-wave PAW code, using r²SCAN, a meta-GGA functional, with spin. DFT starts from a learned potential's guess (PET-MAD or PET-OMat) where that lies near the starting structure, and from the starting structure too where the guess goes far. A few collinear magnetic orders are tried wherever a moment survives, and the relaxation keeps the starting symmetry unless such an order lowers it. All this is at 0 K, for perfectly ordered crystals, without zero-point energy, spin–orbit coupling, a Hubbard U or long-range dispersion forces."}, "values": {"volume_Å3_per_atom": 14.17, "density_g_per_cm3": 4.36, "formation_energy_eV_per_atom": -2.325, "cohesive_energy_eV_per_atom": 5.38, "band_gap_eV": 2.13, "least_direct_gap_eV": 2.2, "magnetic_order": "none"}, "structure": {"cell": {"a": 14.051, "b": 5.366, "c": 9.02}, "sites": [["Ba", "4c", 0.0784, 0.25, 0.199], ["V", "4c", 0.2868, 0.25, 0.4404], ["V", "4c", 0.3391, 0.25, 0.0313], ["Se", "4c", 0.1021, 0.25, 0.7798], ["O", "4c", 0.2754, 0.25, 0.1878], ["O", "4c", 0.3043, 0.25, 0.614], ["O", "4c", 0.451, 0.25, 0.079], ["O", "4c", 0.4851, 0.25, 0.7373], ["O", "8d", 0.112, 0.0041, 0.9061], ["O", "8d", 0.1932, 0.0133, 0.4226]], "relaxed_in": "r²SCAN", "starting_structure": "a measured one from the Crystallography Open Database", "before_relaxation": {"space_group": "Pnma", "cell": {"a": 13.929, "b": 5.379, "c": 8.985}, "sites": [["Ba", "4c", 0.0768, 0.25, 0.1924], ["V", "4c", 0.2851, 0.25, 0.4332], ["V", "4c", 0.3419, 0.25, 0.0232], ["Se", "4c", 0.1009, 0.25, 0.779], ["O", "4c", 0.2772, 0.25, 0.18], ["O", "4c", 0.3011, 0.25, 0.6082], ["O", "4c", 0.4542, 0.25, 0.073], ["O", "4c", 0.4826, 0.25, 0.74], ["O", "8d", 0.1099, 0.0047, 0.9034], ["O", "8d", 0.1913, 0.0127, 0.4135]]}}, "measured": ["Measured at an unlisted temperature: a = 13.929 Å, b = 5.379 Å and c = 8.985 Å (Yeon et al., Inorganic Chemistry, 2011; COD 4327889). The relaxed volume is 1.0% larger. In the measured cell, the relaxed fractional coordinates put every atom within 0.09 Å of its measured place."], "notes_on_the_results": {"notes": ["Relaxed BaV₂O₅(SeO₃): space group Pnma, 48 atoms in the primitive cell, 14.17 Å³ per atom, 4.36 g/cm³", "Neighbours: Ba has 12 O at 2.69 to 3.24 Å. V1 has 6 O (1 at 1.59, 4 at 1.83 to 1.99 and 1 at 2.28 Å) [VO₆ octahedron, uneven bonds, angles 82 to 101°]. V2 has 4 O (1 at 1.63, 1 at 1.67 and 2 at 1.78 Å) [VO₄ tetrahedron, angles 105 to 113°]. Se has 3 O (1 at 1.65 and 2 at 1.75 Å) [SeO₃ trigonal pyramid]. O1 has 2 V at 1.67 and 2.28 Å (144° apart) and 1 Ba at 2.77 Å. O2 has 1 V at 1.59 Å and 2 Ba at 3.24 Å. O3 has 1 V at 1.63 Å and 1 Ba at 2.69 Å. O4 has 1 Se at 1.65 Å and 2 Ba at 2.85 Å. O5 has 1 Se at 1.75 Å, 1 V at 1.99 Å (Se–O–V 132°) and 2 Ba at 2.99 and 3.15 Å. O6 has 2 V at 1.78 and 1.83 Å (133° apart) and 1 Ba at 2.88 Å. The shortest V–V distance is 3.32 Å and Ba–V 3.65 Å.", "DFT ends in this structure both from the starting structure and from a learned potential's guess.", "Formation energy: −2.325 eV per atom, from bcc Ba (space group Im-3m), bcc V (space group Im-3m), trigonal Se (space group P3_121) and O₂ molecules.", "Magnetism: no moments survive from a start with parallel spins.", "Band gap (r²SCAN): 2.13 eV, indirect, from the zone-boundary point k = (0, 0.5, 0.5) to Γ. The least direct gap is 2.20 eV, at Γ. Here k is in the reciprocal axes of the conventional cell."]}, "run_times": {"this_calculation": ["The learned potential PET-OMat, first guess at the structure, which DFT may not use (48 atoms): 17 s on 4 vCPUs (AMD EPYC).", "r²SCAN single point, 3 runs (48 atoms): from 16 s (16 k-points, spin-polarised) to 29 s (60 k-points) on 16 vCPUs, summing to 62 s.", "r²SCAN relaxation, 2 runs (48 atoms): 14 s (12 k-points, 8 steps) and 44 s (16 k-points, 10 steps) on 16 vCPUs (AMD EPYC).", "r²SCAN single point with band energies, 2 runs (48 atoms, 16 k-points): 13 s (bands at 10 k-points) and 30 s (bands at 47 k-points) on 16 vCPUs (Intel Xeon).", "Together these used 45 vCPU-minutes."]}}